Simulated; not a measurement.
{"formula": "YMnTeO6", "space_group": "C2/c", "property": "electronic permittivity and Born charges", "method": {"name": "HSE06 perturbation theory, with the ions held, on the structure from r²SCAN+U (U = 1.7 eV on Mn), in its magnetic order", "program": "dft", "known_error": "In our tests of HSE06 on 15 magnetic insulators, beside four in which it gave no value or didn't finish, the electronic permittivity was typically 6% from the measured one, and no crystal's mean error was much over 10%, except in two compounds of Eu, whose values were 20 and 51% too high."}, "notes": ["The indices and the reflectance, at normal incidence, hold well below the gap and above the vibrations, and the polarisability is by Clausius and Mossotti's relation. A single permittivity is a mean over directions, and the single index and the reflectance follow from the mean electronic permittivity. The principal indices are listed lowest first, and the birefringence is their spread.", "Tensors have x along a and y in the plane of a and b, and a Born tensor is that of the atom at its site's listed position, with a row for each direction of the field. An element's sites are numbered in the structure's order.", "The structure's stability wasn't tested in HSE06.", "The values leave out spin–orbit coupling.", "The remaining notes are on the crystal's structure and ground state.", "In our tests on oxides, the gap in r²SCAN with a U missed measured ones by 0.5 eV on average, and was about as often too wide as too narrow.", "r²SCAN+U can choose the wrong magnetic order, or give one to a crystal that really has none.", "With a U, an order of the d orbitals can distort a crystal far more than it really does."], "structure": {"cell": {"a": 5.283, "b": 8.736, "c": 9.715, "beta": 91.46}, "sites": [["Y", "4a", 0, 0, 0], ["Mn", "4e", 0, 0.3294, 0.25], ["Te", "4e", 0, 0.6665, 0.25], ["O", "8f", 0.1361, 0.4978, 0.3592], ["O", "8f", 0.1565, 0.1881, 0.8679], ["O", "8f", 0.1889, 0.1737, 0.3541]], "relaxed_in": "r²SCAN+U (U = 1.7 eV on Mn)", "starting_structure": "a calculated one from the Open Quantum Materials Database"}, "values": {"electronic_permittivity": 3.86, "refractive_index": 1.96, "principal_refractive_indices": [1.845, 1.98, 2.062], "birefringence": 0.217, "reflectance_below_the_gap": 0.106, "electronic_polarisability_Å3_per_formula_unit": 13.1, "electronic_permittivity_tensor": [[3.9, 0, 0.09], [0, 4.25, 0], [0.09, 0, 3.42]], "born_charges_e": [{"site": "Y", "mean": 4.26, "tensor": [[3.82, -0.13, 0.11], [0.06, 4.14, -0.03], [-0.09, -0.19, 4.81]]}, {"site": "Mn", "mean": 3.14, "tensor": [[3.42, 0, 0.22], [0, 3.91, 0], [0.17, 0, 2.1]]}, {"site": "Te", "mean": 5.15, "tensor": [[5.82, 0, -0.47], [0, 5.71, 0], [0.03, 0, 3.93]]}, {"site": "O1", "mean": -2.03, "tensor": [[-1.88, 0.04, -0.52], [-0.07, -2.48, -0.14], [-0.72, -0.09, -1.72]]}, {"site": "O2", "mean": -2.08, "tensor": [[-2.08, 0.1, 0.25], [0.05, -2.23, 0.66], [0.24, 0.82, -1.94]]}, {"site": "O3", "mean": -2.17, "tensor": [[-2.58, 0.35, 0.34], [0.4, -2.16, 0.69], [0.43, 0.66, -1.76]]}]}, "ground_state": {"method": "r²SCAN+U", "program": "dft", "energy_above_hull_meV_per_atom": 0, "magnetic_order": "antiferromagnetic"}, "notes_on_the_results": {"notes": ["The remaining notes are on the crystal's structure and ground state.", "The crystal's relaxation began in space group P-31c with 18 atoms in the primitive cell, and didn't keep that symmetry."]}, "run_times": {"this_property": ["HSE06 single point (36 atoms, 12 k-points, spin-polarised): 6.2 min on 16 vCPUs (AMD EPYC).", "HSE06 DFPT permittivity and Born charges with their ground state (36 atoms, 12 k-points, further k-points of its own for the field's response, spin-polarised): 8.8 min on 32 vCPUs (AMD EPYC).", "Together these used 6.3 vCPU-hours."]}}